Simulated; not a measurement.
{"material": "amorphous Ge₂₀Te₅₈Se₂₂", "nominal_atomic_percent": {"Ge": 20.0, "Se": 22.0, "Te": 58.0}, "how_its_cells_were_made": "A learned potential (a NEP) cooled 6 melts of about 100 atoms (starting temperature 1200 K) at 0.7 K/ps, under 0.3 GPa, and another, PET-MAD, annealed them. VASP, in r²SCAN+rVV10 without spin, then relaxed each glass's atoms and volume at 0 K. The melts were cooled under a load, which was chosen to bring six trial glasses near their measured densities. So fast a quench leaves more disorder than a real glass has, and the composition may really crystallise or unmix.", "cell": "Number 5 of 6. One cell's values scatter about the glass's.", "atoms_in_the_cell": {"Ge": 20, "Se": 22, "Te": 58}, "structure": {"method": "A learned potential's quench, last relaxed in r²SCAN+rVV10 by our DFT code.", "cubic_cell_side_angstrom": 15.026, "positions_angstrom": {"Ge": [[12.36, 0.8, 12.89], [13.45, 7.52, 5.77], [10.78, 13.79, 9.85], [2.6, 8.76, 7.26], [11.73, 5.03, 6.36], [7.9, 1.5, 14.43], [14.43, 14.35, 9.34], [5.74, 4.05, 11.75], [9.18, 3.26, 4.7], [5.01, 1.58, 8.92], [1.86, 6.99, 14.24], [8.15, 1.27, 10.82], [14.52, 4.49, 13.07], [11.15, 8.68, 10.36], [1.4, 11.32, 9.7], [6.85, 12.16, 3.43], [9.01, 11.0, 8.92], [8.43, 8.78, 3.07], [5.76, 9.17, 5.55], [14.51, 8.37, 9.05]], "Se": [[11.22, 10.23, 8.56], [14.04, 5.41, 6.72], [3.37, 10.14, 9.08], [10.52, 4.15, 8.19], [1.35, 7.06, 8.4], [11.55, 3.45, 4.61], [8.58, 0.96, 4.63], [13.97, 9.48, 7.02], [7.2, 0.62, 8.74], [13.33, 3.17, 11.46], [10.47, 1.1, 10.49], [4.47, 7.44, 6.58], [11.06, 7.24, 5.76], [9.12, 7.48, 10.47], [7.51, 14.95, 12.65], [7.85, 8.11, 5.29], [0.29, 12.56, 7.99], [8.06, 3.62, 11.22], [8.92, 12.52, 10.76], [9.02, 11.06, 2.9], [14.93, 9.88, 10.85], [12.79, 6.98, 9.87]], "Te": [[14.01, 0.8, 3.52], [3.51, 8.96, 13.62], [14.64, 8.31, 14.6], [11.7, 9.89, 12.66], [8.31, 12.1, 6.67], [9.28, 9.8, 13.88], [12.78, 6.1, 14.01], [5.09, 6.1, 10.27], [10.47, 13.67, 14.14], [0.56, 2.87, 15.01], [0.03, 3.18, 9.49], [1.33, 0.8, 10.31], [1.84, 7.86, 3.3], [2.41, 5.68, 1.41], [2.92, 13.33, 2.6], [14.88, 0.37, 14.13], [3.39, 0.01, 7.57], [5.41, 14.72, 5.69], [6.53, 12.89, 0.77], [2.01, 10.28, 5.29], [13.62, 3.61, 1.91], [6.48, 8.36, 1.41], [12.86, 13.14, 0.51], [5.02, 3.93, 7.73], [5.54, 3.94, 3.79], [0.55, 11.89, 2.03], [1.22, 10.92, 14.42], [5.61, 4.88, 14.22], [1.94, 3.9, 4.5], [4.89, 13.08, 10.52], [9.18, 7.21, 14.8], [12.34, 11.78, 4.38], [11.45, 2.04, 1.12], [2.3, 13.01, 11.48], [5.46, 2.12, 0.01], [3.86, 12.71, 14.96], [7.99, 4.38, 2.69], [4.34, 1.89, 11.42], [11.13, 13.96, 7.1], [14.69, 13.26, 4.66], [8.38, 4.52, 6.89], [5.7, 11.64, 12.73], [5.07, 1.22, 3.33], [5.75, 7.52, 12.61], [9.03, 14.94, 1.21], [1.78, 1.29, 3.48], [10.6, 14.41, 4.24], [9.87, 3.21, 14.02], [10.42, 7.27, 2.28], [13.05, 13.43, 11.42], [1.65, 5.5, 12.09], [12.58, 10.69, 1.8], [5.75, 11.21, 7.28], [2.32, 3.89, 7.21], [13.07, 0.86, 7.77], [7.36, 9.05, 9.24], [14.1, 7.76, 3.27], [4.99, 10.06, 3.15]]}}, "density": {"method": "The volume that VASP's r²SCAN+rVV10 gave after the learned potential's quench.", "known_error": "It was about 4% under the measured density in 32 chalcogenide glasses and films.", "g_per_cm3": 5.18}, "thermal_conductivity": {"method": "Calculated by the harmonic theory of Allen and Feldman, in r²SCAN+rVV10 without spin, by our plane-wave PAW DFT code. That relaxed the cell's atoms again at its volume, to 0.003 eV/Å, and found its force constants by perturbation theory, at 300 eV and Γ. They were interpolated to 4×4×4 wavevectors. The long-ranged forces of the Born charges are left out in this cell, where the filled and empty levels at that k-point, which may be a defect's, lie within 0.5 eV, and the levels there are smeared by 0.05 eV. A mode's diffusivity sums its couplings to the others by the heat flux, and we gave that sum's delta function a Gaussian's standard deviation of 0.3 meV, which is four spacings of the lower half of the modes. The modes have Bose–Einstein statistics, and the structure is frozen at every temperature. Anharmonicity, the long free paths of sound waves, any electrons' heat and a film's interfaces are left out.", "known_error": "It usually reads low, and it failed its check on changes. For about 35 chalcogenide glasses and films at room temperature, it gave a median of about 0.75 of the measured value, and 0.6 to 1.15 for eight in ten. Most bulk selenides read about 0.7, as did Ge₂Sb₂Te₅, the best-measured film, while one laboratory's films and two Te-rich glasses mostly read high. It followed the changes among bulk Ge–Ga–Se glasses, but among like tellurides it did worse than assuming none. Other temperatures are unchecked, and many such glasses soften or crystallise below 600 K.", "at_300_k_w_per_m_k": 0.121, "along_x_y_and_z_at_300_k_w_per_m_k": [0.136, 0.106, 0.12], "by_temperature_w_per_m_k": {"100 K": 0.114, "150 K": 0.118, "200 K": 0.119, "250 K": 0.12, "300 K": 0.121, "400 K": 0.121, "500 K": 0.121, "600 K": 0.121}}, "run_times": ["r²SCAN+rVV10 relaxation, perturbation theory and Allen–Feldman sums in our DFT code (100 atoms): 3,150 s on 16 vCPUs (AMD EPYC)."]}